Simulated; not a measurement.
{"step": "Ta(NH2)F* → Ta(NH2)* + F*", "face": "ε-TaN(10-11)", "about": "Part of a network of reactions for the thermal atomic layer deposition of TaN on itself. The slab was cut from the crystal at rev-vdW-DF2's lattice (a = 5.210, c = 2.913 Å), and is 9.2 Å thick, with its lowest 58% of atoms held and N outermost. In rev-vdW-DF2 it had the lowest surface energy of 12 endings with the film's own formula, of 4 low-index faces that aren't polar, each in its smallest cell. In rev-vdW-DF2's tests of this slab with Cl, CO and an adatom, a finer k-mesh than the energies' moved an energy of adsorption by up to 0.02 eV (0.7%), a wider cell (where the site was the same) by 0.006 eV (0.3%), and more held layers by 0.03 eV (1.1%), where the percentages are of those energies' mean size. Vibrations are taken on a rigid slab, so by the reduced mass the stretch of a bond to one of its N, other than H's, can be a quarter or more too low. The film is taken to be this form of the crystal, though it may grow in another, or be amorphous.", "method": "Plane-wave PAW DFT in our DFT code. rev-vdW-DF2 made the structures and vibrations, from starts that learned potentials proposed, and r²SCAN+rVV10, optB88-vdW and RPBE are single points on those structures. optB88-vdW is close kin to rev-vdW-DF2, so their agreement shows little, and RPBE has no dispersion, so it binds large fragments too weakly. A star marks what is adsorbed. Each fragment is alone in its cell on a clean face, where a film that grows is crowded and rough. Energies are electronic, with no zero-point energy unless they say so. The slab is Ta48N48, with its lowest 56 atoms held, in a cell of 1.12 nm² by 25 Å, with a dipole correction. Its k-mesh is 2×2 shifted for structures and 3×3 shifted for energies, which are extrapolated from a Gaussian smearing of 0.2 eV. Each energy had a search for lower electronic states. rev-vdW-DF2's also tested for a magnet, and the other methods have spin only where it found one. Wavenumbers are with the slab held still, so by the reduced mass the stretch of a bond to one of its atoms is too low, by up to about half where that atom is much the lighter. Reactants and products are each at their lowest found, and apart, from runs that aren't among those timed here. Atoms count as bonded within 1.22 times the sum of their covalent radii plus 0.1 Å, and hollows of different stacking aren't told apart.", "search": "The learned potential PET-MAD began 18 scans and 40 guesses with the bonds half made, and refined the lowest, which it also tried at 24 other places. Another learned potential climbed from 32 copies of the lowest tops. DFT tried 2 of the lowest paths, and a lower one may exist. Moves between sites and conformers are taken to be faster than the step. One calculator jumped between all these structures, which is the likely cause of any warning on its trajectory's energy.", "known_errors": ["Against 15 barriers of small molecules on Ru, Rh, Ir and NiAl, derived from measurements (three are those of functionals that match molecular beams, one of them RPBE), the mean absolute error was 0.41 eV (46% of the mean size) in rev-vdW-DF2, 0.50 (55%) in r²SCAN+rVV10, 0.35 (39%) in optB88-vdW and 0.16 (18%) in RPBE. On average rev-vdW-DF2 put the 7 from the gas 0.56 eV (77%) too low, the 5 splittings on the surface 0.29 eV (31%) too low and the 3 recombinations 0.28 eV (22%) too high. In rev-vdW-DF2, 29 differences between them of over 0.2 eV (0.87 on average) were 58% off, and 86% had the right sign. So rev-vdW-DF2 missed our pass mark (0.2 eV and 25%, with differences under 50% off and 85% right in sign). RPBE met it. Trends between faces are barely tested. No measured case had a halogen, a precursor or a large ligand, or was on Mo or a silicide.", "In all 26 whole reactions that were checked against tabulated enthalpies (of metal halides, carbonyls and RuO₄), all four methods put the way from the gaseous precursor to the film too far uphill, by a mean 1.6 to 1.9 eV a molecule (47% to 57% of the mean size). Their spread doesn't show this error, and how it's shared among the steps is unknown.", "A random 162 steps were searched again on PET-MAD alone, about three times as hard and from another seed. In rev-vdW-DF2 its top was over 0.1 eV lower (about 14% of a typical barrier) in 24, and that much higher in 11. Only 10 of the lower ones were converged saddles that lead to the products, and those were at most 0.5 eV lower.", "As a test of the program alone, VASP made r²SCAN+rVV10 single points on the same structures for 1099 steps of smaller fragments without spin. Its barriers differed from our DFT code's by a mean 0.004 eV (0.6% of their mean size), and by at most 0.03."], "outcome": "The top is a saddle that was converged on DFT's forces, with a negative curvature along its mode. DFT relaxations from its two sides gave the structures before and after it. Those could stop at 0.05 eV/Å, so either may be a shelf and no true minimum.", "top_above_the_reactants_eV": {"rev-vdW-DF2": 1.06, "r²SCAN+rVV10": 1.21, "optB88-vdW": 0.96, "RPBE": 1.02, "range": "0.25 eV, 24% of their mean size (0.25 eV without RPBE)"}, "reaction_energy_eV": {"rev-vdW-DF2": 0.39, "r²SCAN+rVV10": 0.41, "optB88-vdW": 0.36, "RPBE": 0.45, "range": "0.09 eV, 22% of their mean size (0.05 eV without RPBE)", "signs": "agree"}, "rates": {"about": "By transition-state theory, at kT/h over the highest in free energy of the top and the two sides, with no tunnelling, diffusion or count of equivalent paths. Where two fragments meet, a constant is per site, and is to be multiplied by both coverages. The adsorbate's atoms vibrate harmonically on a rigid slab, with imaginary modes and those under 50 cm⁻¹ raised to that, which understates the entropy of what is loosely bound.", "°C": [200, 300, 400], "forward": {"rev-vdW-DF2_zero_point_change_to_the_top_eV": -0.02, "rev-vdW-DF2_prefactor_over_the_top_at_300_°C_per_s": "2.0e+12", "log10_rate_constant_per_s": {"rev-vdW-DF2": [1.2, 3.2, 4.5], "r²SCAN+rVV10": [-0.4, 1.8, 3.4], "optB88-vdW": [2.3, 4.1, 5.3], "RPBE": [1.7, 3.5, 4.9], "range": [2.7, 2.3, 1.9], "range_without_RPBE": [2.7, 2.3, 1.9]}}, "backward": {"rev-vdW-DF2_zero_point_change_to_the_top_eV": -0.01, "rev-vdW-DF2_prefactor_over_the_top_at_300_°C_per_s": "3.2e+12", "log10_rate_constant_per_s": {"rev-vdW-DF2": [5.5, 6.7, 7.6], "r²SCAN+rVV10": [4.1, 5.6, 6.6], "optB88-vdW": [6.3, 7.4, 8.2], "RPBE": [6.6, 7.6, 8.3], "range": [2.5, 2.0, 1.7], "range_without_RPBE": [2.2, 1.8, 1.6]}}}, "in_rev-vdW-DF2": {"apart": {"Ta(NH2)F*": "Ta to 2 N and 4 Ta; N to 1 Ta", "Ta(NH2)*": "Ta to 2 N and 4 Ta; N to 1 Ta", "F*": "F to 1 Ta"}, "along_the_path": {"before": {"eV_against_the_top_on_the_structures_mesh": -0.51, "parting_Ta1–F2_Å": 2.09, "bonded": "Ta to 1 N and 4 Ta; F to 1 Ta; N to 1 Ta"}, "top": {"eV_against_the_top_on_the_structures_mesh": 0.0, "parting_Ta1–F2_Å": 3.01, "bonded": "Ta to 1 N and 4 Ta; F to 1 Ta; N to 1 Ta"}, "after": {"eV_against_the_top_on_the_structures_mesh": -0.22, "parting_Ta1–F2_Å": 4.05, "bonded": "Ta to 1 N and 4 Ta; F to 2 Ta; N to 1 Ta"}}, "at_the_top": {"bonds_to_the_slab_Å": {"Ta1–N(s)": [2.15], "Ta1–Ta(s)": [2.67, 2.87, 2.96, 3.02], "F2–Ta(s)": [1.95], "N3–Ta(s)": [2.21]}, "own_bonds_Å": {"Ta1–N3": 2.13, "N3–H4": 1.03, "N3–H5": 1.03}, "bader_charge_e": -0.57, "bader_charges_e": {"Ta1": 0.72, "F2": -0.72, "N3": -1.31, "H4": 0.36, "H5": 0.37}, "work_function_eV": {"clean": 4.28, "with_it": 3.82}, "d_band_centre_of_the_bonded_atoms_when_clean_eV": 0.9, "largest_move_of_a_slab_atom_Å": 0.31, "wavenumbers_cm-1": "114i 98 110 154 158 170 354 474 512 584 671 762 1472 3284 3366", "structure_Å": "Ta1 0.00 0.00 1.11; F2 -0.72 -2.90 1.42; N3 -0.32 2.02 1.67; H4 0.37 2.52 2.26; H5 -1.26 2.20 2.04; Ta(s) 1.13 0.10 -1.31; Ta(s) -2.21 0.03 -0.72; Ta(s) -0.28 -2.51 -0.44; Ta(s) -0.16 2.57 -0.46; N(s) 1.38 -1.40 0.23"}}, "run_times": ["a search for a fragment's poses with the learned potential PET-MAD (101 atoms): 703 s on 16 vCPUs (Intel Xeon).", "a search for a step's saddles with the learned potential PET-MAD (101 atoms): 749 s on 16 vCPUs (AMD EPYC).", "rev-vdW-DF2 search for a saddle and its ends in our DFT code, with the learned potential PET-MAD choosing the steps (101 atoms): 756 s on 16 vCPUs (AMD EPYC).", "rev-vdW-DF2 relaxation of a slab in our DFT code (96 atoms): 72 s on 16 vCPUs (AMD EPYC).", "rev-vdW-DF2 single point on a slab in our DFT code, with a search for lower electronic states, 3 runs (96 to 101 atoms): 51 to 1,028 s each on 16 vCPUs (AMD EPYC, Intel Xeon).", "r²SCAN+rVV10 single point on a slab in our DFT code, with a search for lower electronic states, 2 runs (96 to 101 atoms): 255 to 514 s each on 16 vCPUs (AMD EPYC, Intel Xeon).", "optB88-vdW single point on a slab in our DFT code, with a search for lower electronic states, 2 runs (96 to 101 atoms): 78 to 143 s each on 16 vCPUs (AMD EPYC).", "RPBE single point on a slab in our DFT code, with a search for lower electronic states, 2 runs (96 to 101 atoms): 133 to 153 s each on 16 vCPUs (AMD EPYC, Intel Xeon).", "searches for saddles and their ends with a learned potential, and not DFT (101 atoms): 30 s on one shared H100.", "rev-vdW-DF2 force constants of an adsorbate by finite differences in our DFT code (101 atoms): 833 s on 16 vCPUs (AMD EPYC)."]}